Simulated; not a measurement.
{"formula": "KBeP3O9", "space_group": "P2_12_12_1", "property": "effective masses", "method": {"name": "r²SCAN without spin–orbit coupling or phonons, as the bare bands' conductivity masses, averaged over each edge's carriers at 300 K", "program": "The DFT code and BoltzTraP2 26.3.1", "known_error": "We have no test on bands as narrow as its holes', whose masses depend strongly on the functional, and whose real carriers often hop as small polarons, while in our tests the electrons' masses of 12 semiconductors were 8% off HSE06's."}, "notes": ["A carrier's mass is the harmonic mean over directions.", "The distance to the next band is the least at one k-point, among the states within 0.1 eV of the edge.", "A density-of-states mass gives the effective density of states at 300 K, and can lie under the conductivity mass where a band isn't parabolic.", "Values are capped at 50 mₑ. A heavier mass is only rough, and the interpolation's noise can make it far too light.", "The remaining notes are on the crystal's structure and ground state.", "The gap in r²SCAN is typically 20 to 30% too narrow, by our tests."], "structure": {"cell": {"a": 7.864, "b": 8.609, "c": 11.447}, "sites": [["K", "4a", 0.0021, 0.202, 0.0693], ["Be", "4a", 0.1803, 0.2921, 0.3726], ["P", "4a", 0.1809, 0.5043, 0.703], ["P", "4a", 0.1901, 0.9962, 0.7992], ["P", "4a", 0.1916, 0.7946, 0.1178], ["O", "4a", 0.0032, 0.9233, 0.8006], ["O", "4a", 0.0144, 0.8566, 0.1263], ["O", "4a", 0.1859, 0.0787, 0.6724], ["O", "4a", 0.1909, 0.1398, 0.2883], ["O", "4a", 0.2027, 0.6505, 0.2037], ["O", "4a", 0.2038, 0.57, 0.8231], ["O", "4a", 0.2143, 0.6005, 0.5992], ["O", "4a", 0.2171, 0.1112, 0.8928], ["O", "4a", 0.2398, 0.2454, 0.5016]], "relaxed_in": "r²SCAN", "starting_structure": "a measured one from the Crystallography Open Database"}, "values": {"electron_mass_mₑ": 0.56, "electron_masses_by_direction_mₑ": {"along a": 0.55, "along b": 0.56, "along c": 0.58}, "electron_density_of_states_mass_mₑ": 0.56, "effective_density_of_conduction_states_at_300_K_per_cm3": 1.1e+19, "conduction_bottom_at": "Γ", "distance_to_the_next_conduction_band_eV": 0.9, "hole_mass_mₑ": 16, "hole_masses_by_direction_mₑ": {"along c": 7.2, "along b": 36, "along a": "over 50"}, "hole_density_of_states_mass_mₑ": 12, "effective_density_of_valence_states_at_300_K_per_cm3": 1.1e+21, "valence_top_at": "Γ", "distance_to_the_next_valence_band_eV": 0.0}, "ground_state": {"method": "r²SCAN", "program": "dft", "energy_above_hull_meV_per_atom": 0, "magnetic_order": "none"}, "notes_on_the_results": {"notes": ["Holes, whose edge lies at Γ: 7.15 mₑ along c, 35.7 along b and 62 along a, with a harmonic mean of 16.3. Their density-of-states mass, with all bands and valleys, is 12.3 mₑ. At the edge's own wavevector, the next band lies 0.04 eV lower. Among the states within 0.1 eV of the edge, that vertical distance falls to zero."]}, "run_times": {"this_property": ["r²SCAN single point with band energies, 7 runs (56 atoms, 18 k-points): from 13 s (bands at 1 k-point) to 3.5 min (bands at 320 k-points) on 16 vCPUs (AMD EPYC), summing to 10 min.", "BoltzTraP2, band interpolation and Boltzmann transport (56 atoms, 14 bands, 267 irreducible k-points): 8 s on 4 vCPUs (AMD EPYC).", "Together these used 2.7 vCPU-hours."]}}